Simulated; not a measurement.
{"step": "Al(CH3)2* + MoO2Cl2* → Al(CH3)2Cl* + MoO2Cl*", "face": "Mo(110)", "about": "Part of a network of reactions for the thermal atomic layer deposition of Mo on itself. The slab was cut from the crystal at rev-vdW-DF2's lattice (a = 3.149 Å), and is 6.7 Å thick, with its lowest 50% of atoms held. In rev-vdW-DF2's tests of this slab with Cl, CO and an adatom, a finer k-mesh than the energies' moved an energy of adsorption by up to 0.03 eV (1.5%), a wider cell (where the site was the same) by 0.02 eV (0.8%), and more held layers by 0.02 eV (0.9%), where the percentages are of those energies' mean size. ", "method": "Plane-wave PAW DFT in our DFT code. rev-vdW-DF2 made the structures and vibrations, from starts that learned potentials proposed, and r²SCAN+rVV10, optB88-vdW and RPBE are single points on those structures. optB88-vdW is close kin to rev-vdW-DF2, so their agreement shows little, and RPBE has no dispersion, so it binds large fragments too weakly. A star marks what is adsorbed. Each fragment is alone in its cell on a clean face, where a film that grows is crowded and rough. Energies are electronic, with no zero-point energy unless they say so. The slab is Mo64, with its lowest 32 atoms held, in a cell of 1.12 nm² by 25 Å, with a dipole correction. Its k-mesh is 2×2 shifted for structures and 3×3 for energies, which are extrapolated from a Gaussian smearing of 0.2 eV. Each energy had a search for lower electronic states. rev-vdW-DF2's also tested for a magnet, and the other methods have spin only where it found one. Wavenumbers are with the slab held still, so by the reduced mass the stretch of a bond to one of its atoms is too low, by up to about half where that atom is much the lighter. Reactants and products are each at their lowest found, and apart, from runs that aren't among those timed here. For a metal complex that any cycle doses, a whole silane, H2, O2, O3 and N2O, that is only among the forms in which it lands from the gas. Atoms count as bonded within 1.22 times the sum of their covalent radii plus 0.1 Å, and hollows of different stacking aren't told apart.", "search": "The learned potential PET-MAD began 36 scans and 80 guesses with the bonds half made, and refined the lowest, which it also tried at 24 other places. Another learned potential climbed from 32 copies of the lowest tops. DFT tried 2 of the lowest paths, and a lower one may exist. Moves between sites and conformers are taken to be faster than the step. One calculator jumped between all these structures, which is the likely cause of any warning on its trajectory's energy.", "known_errors": ["Against 15 barriers of small molecules on Ru, Rh, Ir and NiAl, derived from measurements (three are those of functionals that match molecular beams, one of them RPBE), the mean absolute error was 0.41 eV (46% of the mean size) in rev-vdW-DF2, 0.50 (55%) in r²SCAN+rVV10, 0.35 (39%) in optB88-vdW and 0.16 (18%) in RPBE. On average rev-vdW-DF2 put the 7 from the gas 0.56 eV (77%) too low, the 5 splittings on the surface 0.29 eV (31%) too low and the 3 recombinations 0.28 eV (22%) too high. In rev-vdW-DF2, 29 differences between them of over 0.2 eV (0.87 on average) were 58% off, and 86% had the right sign. So rev-vdW-DF2 missed our pass mark (0.2 eV and 25%, with differences under 50% off and 85% right in sign). RPBE met it. Trends between faces are barely tested. No measured case had a halogen, a precursor or a large ligand, or was on Mo or a silicide.", "In all 26 whole reactions that were checked against tabulated enthalpies (of metal halides, carbonyls and RuO₄), all four methods put the way from the gaseous precursor to the film too far uphill, by a mean 1.6 to 1.9 eV a molecule (47% to 57% of the mean size). Their spread doesn't show this error, and how it's shared among the steps is unknown.", "A random 162 steps were searched again on PET-MAD alone, about three times as hard and from another seed. In rev-vdW-DF2 its top was over 0.1 eV lower (about 14% of a typical barrier) in 24, and that much higher in 11. Only 10 of the lower ones were converged saddles that lead to the products, and those were at most 0.5 eV lower.", "As a test of the program alone, VASP made r²SCAN+rVV10 single points on the same structures for 1099 steps of smaller fragments without spin. Its barriers differed from our DFT code's by a mean 0.004 eV (0.6% of their mean size), and by at most 0.03."], "outcome": "On the lowest proposed path DFT couldn't converge this step's saddle, so the barrier is only an estimate, which may be too high or too low. The top is no stationary point: DFT relaxed it with its reacting coordinates held where PET-MAD's path was highest, and with springs on any other bond within the adsorbate that was about to part. ", "reaction_energy_eV": {"rev-vdW-DF2": 0.05, "r²SCAN+rVV10": -0.01, "optB88-vdW": 0.01, "RPBE": 0.04, "range": "0.06 eV, of values near zero (0.06 eV without RPBE)", "signs": "too near zero to tell"}, "in_rev-vdW-DF2": {"apart": {"Al(CH3)2*": "Al to 4 Mo; C to 1 Mo", "MoO2Cl2*": "Mo to 4 Mo; Cl to 3 Mo; Cl to 2 Mo; O to 3 Mo; O to 2 Mo", "Al(CH3)2Cl*": "Al to 3 Mo; Cl to 1 Mo", "MoO2Cl*": "Mo to 4 Mo; Cl to 1 Mo; O to 3 Mo (×2)"}, "at_the_top": {"bonds_to_the_slab_Å": {"Al1–Mo(s)": [2.69, 2.75, 2.83], "C6–Mo(s)": [2.55], "Mo10–Mo(s)": [2.4, 2.6, 2.62, 3.14], "Cl11–Mo(s)": [2.51, 2.54], "Cl12–Mo(s)": [2.66, 2.71, 2.76], "O13–Mo(s)": [2.06, 2.15], "O14–Mo(s)": [2.12, 2.14, 2.14]}, "own_bonds_Å": {"Al1–C2": 1.97, "Al1–C6": 2.06, "Mo10–Cl12": 2.66, "Mo10–O13": 1.99, "Mo10–O14": 2.19}, "bader_charge_e": -2.42, "bader_charges_e": {"Al1": 1.55, "C2": -0.7, "C6": -0.73, "Mo10": 0.83, "Cl11": -0.62, "Cl12": -0.63, "O13": -1.07, "O14": -1.09}, "work_function_eV": {"clean": 4.84, "with_it": 4.38}, "d_band_centre_of_the_bonded_atoms_when_clean_eV": -0.21, "largest_move_of_a_slab_atom_Å": 0.18, "wavenumbers_cm-1": "61i 65 86 88 92 94 114 123 124 148 148 153 191 199 216 230 236 265 282 306 314 409 425 434 488 523 607 626 637 679 1156 1165 1325 1369 1394 1402 2783 2918 2927 2985 2999 3019", "structure_Å": "Al1 0.00 0.00 2.22; C2 0.86 0.21 3.98; H3 0.27 0.85 4.65; H4 1.87 0.64 3.88; H5 0.96 -0.78 4.46; C6 -1.90 -0.72 2.59; H7 -1.61 -1.46 3.35; H8 -2.71 -1.23 2.02; H9 -2.38 0.14 3.08; Mo10 3.32 5.15 1.83; Cl11 0.32 3.13 2.14; Cl12 4.43 2.75 2.17; O13 2.67 7.03 1.70; O14 5.33 5.91 1.41; Mo(s) -1.38 -0.90 0.10; Mo(s) 0.45 1.73 0.03; Mo(s) 1.34 -0.90 0.00; Mo(s) 2.17 4.24 -0.07; Mo(s) 1.31 6.91 0.16; Mo(s) 5.04 4.26 0.07; Mo(s) 4.03 6.90 0.05; Mo(s) -0.56 4.30 0.10; Mo(s) 3.18 1.69 0.02; Mo(s) 5.90 1.75 0.07; Mo(s) 6.76 6.80 0.10"}}, "run_times": ["a search for a fragment's poses with the learned potential PET-MAD (73 atoms): 312 s on 16 vCPUs (Intel Xeon).", "a search for a step's saddles with the learned potential PET-MAD (78 atoms): 3,814 s on 16 vCPUs (AMD EPYC).", "rev-vdW-DF2 search for a saddle and its ends in our DFT code, with the learned potential PET-MAD choosing the steps (78 atoms): 1,257 s on 16 vCPUs (AMD EPYC).", "rev-vdW-DF2 relaxation of a slab in our DFT code (64 atoms): 29 s on 16 vCPUs (AMD EPYC).", "rev-vdW-DF2 single point on a slab in our DFT code, with a search for lower electronic states, 3 runs (64 to 78 atoms): 20 to 474 s each on 16 vCPUs (AMD EPYC, Intel Xeon).", "r²SCAN+rVV10 single point on a slab in our DFT code, with a search for lower electronic states, 2 runs (64 to 78 atoms): 166 to 247 s each on 16 vCPUs (AMD EPYC, Intel Xeon).", "optB88-vdW single point on a slab in our DFT code, with a search for lower electronic states, 2 runs (64 to 78 atoms): 41 to 240 s each on 16 vCPUs (AMD EPYC, Intel Xeon).", "RPBE single point on a slab in our DFT code, with a search for lower electronic states, 2 runs (64 to 78 atoms): 45 to 60 s each on 16 vCPUs (AMD EPYC).", "searches for saddles and their ends with a learned potential, and not DFT (78 atoms): 21 s on one shared H100.", "rev-vdW-DF2 force constants of an adsorbate by finite differences in our DFT code, 3 runs (78 atoms): 484 to 1,068 s each on 16 vCPUs (AMD EPYC, Intel Xeon)."]}